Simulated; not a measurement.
{"formula": "Pb2TiO(AsO4)2", "space_group": "P2_1/c", "property": "band gap", "method": {"name": "HSE06, without phonons or spin–orbit coupling, but for the values that name the coupling", "program": "dft", "known_error": "In our tests on 25 oxides of early transition metals to which it gave 2 to 4 eV, HSE06 missed the measured gap, mostly an edge of absorption, by 0.4 eV on average, and was usually too wide."}, "notes": ["HSE06's band edges were sought on its k-mesh, at points where the ground state's bands lie at or near their edges, and where its own levels pointed to a narrower gap. So a place that symmetry doesn't fix is usually taken from those bands, and is only rough.", "The change that spin–orbit coupling makes to the gap is from HSE06 made self-consistent with it.", "Coordinates of k are in the reciprocal axes of the conventional cell."], "values": {"band_gap_eV": 3.91, "gap_type": "indirect, but nearly direct", "valence_top_at": "near k = (0.28, 0, −0.34)", "conduction_bottom_at": "Γ", "least_direct_gap_eV": 3.93, "least_direct_gap_at": "Γ", "band_gap_with_spin_orbit_eV": 3.88, "least_direct_gap_with_spin_orbit_eV": 3.9}, "structure": {"cell": {"a": 6.849, "b": 16.609, "c": 7.274, "beta": 113.54}, "sites": [["Pb", "4e", 0.2227, 0.0593, 0.4521], ["Pb", "4e", 0.2652, 0.6229, 0.5637], ["Ti", "4e", 0.2392, 0.2447, 0.7147], ["As", "4e", 0.235, 0.0776, 0.9812], ["As", "4e", 0.2614, 0.6623, 0.0332], ["O", "4e", 0.0091, 0.0379, 0.8191], ["O", "4e", 0.064, 0.7164, 0.851], ["O", "4e", 0.1574, 0.6038, 0.1588], ["O", "4e", 0.1698, 0.1408, 0.1374], ["O", "4e", 0.2362, 0.2135, 0.4835], ["O", "4e", 0.3406, 0.1357, 0.849], ["O", "4e", 0.3891, 0.6046, 0.9248], ["O", "4e", 0.4046, 0.0132, 0.1407], ["O", "4e", 0.4408, 0.7303, 0.1842]], "relaxed_in": "r²SCAN", "starting_structure": "a calculated one from the Materials Project"}, "ground_state": {"method": "r²SCAN", "program": "dft", "energy_above_hull_meV_per_atom": 0, "band_gap_eV": 2.91, "band_gap_with_spin_orbit_eV": 2.88, "magnetic_order": "none"}, "run_times": {"this_property": ["HSE06 single point with band energies, 2 runs (56 atoms): 44 s (9 k-points, bands at 1 k-point) and 94 s (12 k-points, bands at 8 k-points) on 32 vCPUs (Intel Xeon).", "HSE06+SOC single point with band energies (56 atoms, 9 k-points, bands at 1 k-point): 4.0 min on 32 vCPUs (Intel Xeon).", "Together these used 3.4 vCPU-hours."]}}